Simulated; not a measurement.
{"formula": "NiTa2F12", "space_group": "P-1", "property": "band gap and magnetic moments under pressure", "method": {"name": "r²SCAN+U+rVV10 (U = 2.4 eV on Ni), from cells of slightly less and more volume with the shape and atoms relaxed, at 0 K", "program": "dft", "known_error": "In our tests of r²SCAN on nine mostly stiff crystals without moments, the gap's dE/d ln V was on average 1.0 eV from the measured one and its dE/dP 7 meV per GPa, though a soft crystal's error per GPa can be many times that, and those tests say nothing of a magnet's slopes."}, "notes": ["Its molecules, chains or layers are only weakly bound to one another, so the modulus, and any slope per GPa, is rough.", "The slopes leave out spin–orbit coupling, which can change them.", "The remaining notes are on the crystal's structure and ground state.", "In our tests on five chlorides and bromides, the gap in r²SCAN with a U was up to 1.5 eV too narrow. We have tested no fluoride, whose gap may be several eV too narrow.", "r²SCAN+U+rVV10 can choose the wrong magnetic order, or give one to a crystal that really has none."], "caution": "Some of these results are doubtful; see the notes after them.", "values": {"gap_slope_with_pressure_meV_per_GPa": -17.3, "gap_slope_with_log_volume_eV": 0.43, "least_direct_gap_slope_with_log_volume_eV": 0.55, "log_moment_slope_with_log_volume": -0.01, "hydrostatic_bulk_modulus_GPa": 25.1}, "structure": {"cell": {"a": 4.934, "b": 5.343, "c": 8.642, "alpha": 74.51, "beta": 89.92, "gamma": 63.15}, "sites": [["Ni", "1a", 0, 0, 0], ["Ta", "2i", 0.2627, 0.5138, 0.7317], ["F", "2i", 0.0315, 0.2635, 0.4484], ["F", "2i", 0.0046, 0.7393, 0.8709], ["F", "2i", 0.0675, 0.2614, 0.8069], ["F", "2i", 0.4501, 0.7471, 0.0643], ["F", "2i", 0.4514, 0.7494, 0.7107], ["F", "2i", 0.4609, 0.7393, 0.3701]], "relaxed_in": "r²SCAN+U+rVV10 (U = 2.4 eV on Ni)", "starting_structure": "a guess, made by putting other elements into another crystal's structure, and relaxing or resizing it with learned potentials"}, "ground_state": {"method": "r²SCAN+U+rVV10", "program": "dft", "energy_above_hull_meV_per_atom": 0, "band_gap_eV": 5.3, "band_gap_with_spin_orbit_eV": 5.27, "magnetic_order": "ferromagnetic", "kind_of_order_is_decided_in_this_method": false}, "notes_on_the_results": {"notes": ["With 2% less and more volume (steps of 0.02 in ln V), and the shape and atoms relaxed, in the same magnetic order, the pressure changes by +0.55 and −0.46 GPa, which is a bulk modulus of 25.1 GPa. Each 1% of volume changes a by 0.39%, b by 0.19% and c by 0.45%, and the angles too.", "The r²SCAN+U+rVV10 gap changes by −9 meV when squeezed and by +8 meV when stretched, so dE/d ln V is 0.43 eV and dE/dP is −17.3 meV per GPa.", "The least direct gap changes by −12 meV when squeezed and by +10 meV when stretched, so its dE/d ln V is 0.55 eV and its dE/dP is −22.1 meV per GPa.", "The integral of the spin density's size, which is 0.14 μB per atom, changes by +0.01% when squeezed and by −0.01% when stretched, so d ln m/d ln V is −0.01. The net moment doesn't change.", "A slope of under 1 eV in the volume is within the method's error, so even its sign is unsure.", "The remaining notes are on the crystal's structure and ground state.", "The magnetic order is undecided, since the lowest states are too close to rank with confidence."]}, "run_times": {"this_property": ["r²SCAN+U+rVV10 relaxation in a fixed cell, 11 runs (15 atoms, 224 k-points, spin-polarised): from 26 s (1 step) to 73 s (6 steps) on 16 vCPUs (AMD EPYC), summing to 9.8 min.", "r²SCAN+U+rVV10 single point with band energies, 3 runs (15 atoms, 224 k-points, spin-polarised): from 27 s (bands at 89 k-points) to 30 s (bands at 90 k-points) on 16 vCPUs (AMD EPYC), summing to 86 s.", "Together these used 3.0 vCPU-hours."]}}